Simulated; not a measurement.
{"formula": "CsZr2(AsO4)3", "space_group": "R-3c", "property": "relaxed structure and formation energy", "method": {"name": "r²SCAN", "program": "dft", "known_error": "On oxides and halides in our tests, it missed measured formation enthalpies by 0.07 eV per atom and volumes by 1% on average. Its competing phases and elements may have used any of our builds. Put on one zero, their energies agreed within 0.13 meV per atom in nine of ten, but about one magnetic run in fifty ended in another state."}, "notes": ["A learned potential took the relaxation's first steps, and DFT finished it. No distortion of lower symmetry was looked for, except any that an order of spins or orbitals brings, so the crystal may be unstable against one.", "The hull is built from a list of measured and predicted phases of these elements, in the same method. Most of those were relaxed by a learned potential and then loosely by DFT, which in a few left the potential's cell as it was.", "In our tests the cohesive energies of 22 transition metals missed by 0.4 eV per atom on average, and a compound carries its elements' errors in proportion.", "A label such as O1 counts that element's sites, in the structure's order.", "The formation energy is relative to bcc Cs, ω-Zr (lower in r²SCAN than its usual form), black As (not its usual form) and O₂ molecules.", "Our list of phases has no other structure of this formula, so none was compared.", "The gap in r²SCAN is typically 20 to 30% too narrow, by our tests."], "structure": {"cell": {"a": 8.919, "c": 25.865}, "sites": [["Cs", "6b", 0, 0, 0], ["Zr", "12c", 0, 0, 0.1513], ["As", "18e", 0.2765, 0, 0.25], ["O", "36f", 0.0314, 0.1998, 0.8966], ["O", "36f", 0.0738, 0.2135, 0.1997]], "relaxed_in": "r²SCAN", "before_relaxation": {"source": "a calculated one from the Materials Cloud three-dimensional crystals database, as copied in the data set Massive Atomic Diversity", "space_group": "R-3c", "cell": {"a": 8.993, "c": 25.826}, "sites": [["Cs", "6b", 0, 0, 0], ["Zr", "12c", 0, 0, 0.1505], ["As", "18e", 0.2755, 0, 0.25], ["O", "36f", 0.0322, 0.1973, 0.8973], ["O", "36f", 0.0742, 0.2124, 0.1982]]}}, "values": {"formation_energy_eV_per_atom": -2.291, "energy_above_hull_meV_per_atom": 0, "cohesive_energy_eV_per_atom": 5.33, "band_gap_eV": 5.39, "gap_is_direct": false, "least_direct_gap_eV": 5.41, "density_g_per_cm3": 4.09, "volume_Å3_per_atom": 16.5, "magnetic_order": "none", "dimensions_of_bonding": 3, "is_polar": false, "nearest_neighbours_Å": {"As–O": 1.68, "Zr–O": 2.07, "Cs–O": 3.15}, "neighbours": {"Cs": "12 O (6 at 3.15 and 6 at 3.62 Å) [6 more O at 4.31 Å]", "Zr": "6 O (3 at 2.07 and 3 at 2.09 Å) [ZrO₆ octahedron, angles 86 to 99°]", "As": "4 O at 1.68 Å [AsO₄ tetrahedron, angles 107 to 116°]", "O1": "1 As at 1.68 Å, 1 Zr at 2.07 Å (As–O–Zr 161°) and 1 Cs at 3.15 Å", "O2": "1 As at 1.68 Å, 1 Zr at 2.09 Å (As–O–Zr 141°) and 1 Cs at 3.62 Å"}, "shortest_distances_of_other_pairs_Å": {"Cs–As": 3.9, "Cs–Zr": 3.91}, "lowest_mixture_of_other_formulas": [{"formula": "Zr2O(AsO4)2", "space_group": "C2/m", "share_of_atoms": 0.361, "formation_energy_eV_per_atom": -2.461, "structure_is_by_analogy": true}, {"formula": "Cs2Zr(AsO4)2", "space_group": "P-3", "share_of_atoms": 0.361, "formation_energy_eV_per_atom": -2.187, "structure_is_by_analogy": true}, {"formula": "ZrAs2O7", "space_group": "P2_1/c", "share_of_atoms": 0.278, "formation_energy_eV_per_atom": -2.053, "structure_is_by_analogy": true}], "energy_above_that_mixture_meV_per_atom": -42}, "notes_on_the_results": {"notes": ["Through its 6 O, Zr shares corners with 6 As. Through its 4 O, As shares corners with 4 Zr. That count leaves out Cs.", "The relaxed crystal is itself among the listed phases, one from OQMD.", "No moments survive from a start with parallel spins.", "The band gap is indirect, from Γ to a point near k = (0.19, 0.38, 1.12). The least direct gap lies at Γ. Here k is in the reciprocal axes of the conventional cell."]}, "run_times": {"relaxation_and_ground_state": ["The learned potential PET-MAD, first guess at the structure, which DFT may not use (36 atoms): 15 s on 4 vCPUs (Intel Xeon).", "r²SCAN single point, 2 runs (36 atoms): 53 s (16 k-points, spin-polarised) and 59 s (108 k-points) on 4 vCPUs.", "r²SCAN relaxation (36 atoms, 16 k-points, 6 steps): 15 s on 4 vCPUs (AMD EPYC 9R45).", "r²SCAN single point with band energies, 3 runs (36 atoms, 16 k-points): from 10 s (bands at 15 k-points) to 12 s (bands at 18 k-points) on 16 vCPUs (AMD EPYC), summing to 34 s.", "Together these used 19 vCPU-minutes."]}}